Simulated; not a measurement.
{"series": "Metals through monolayer 1H-MoS₂ with a 21.8° tilt boundary of pentagons and heptagons, with S–S bonds", "what_changes": "the metal", "about": "These values are gathered from the members' own records, and the series may have further members that aren't given here. A pair of members is compared in the methods that have both. The methods disagree on it if two put it in opposite orders, each by more than any stated margin, and it's otherwise too close to tell if one is within that margin. Signs are counted likewise. A percentage is null where the mean size is within the margin. Agreement between methods doesn't show that they're right.", "quantities": [{"quantity": "the barrier for one neutral atom to pass through, from where it lands on the upper face (0 where it falls into the opening; a low one can hide a deep trap, as it leaves out the energy to get away), in eV", "methods_and_checks": ["Plane-wave PAW DFT in our DFT code, on a neutral, free-standing sheet. r²SCAN+rVV10 (in TaS₂ and NbS₂, rev-vdW-DF2) relaxed the minima and paths, which the learned potential PET-MAD-S 1.6 proposed, and the other functionals are single points at its structures. The barriers are unchecked, as we found no measured one for a metal's passage through a known opening. Against related measurements, mostly on supported sheets or bulk crystals, r²SCAN+rVV10 missed two of our marks. Taking a top under the free atom's energy plus 0.3 eV as passable, it gave 4 of 5 reported outcomes (3 of them inferred with DFT's help), but not the only one that was blocked, Au at bilayer silica. For K on graphene it gave a binding 46% (0.46 eV) stronger, and a height just over 7% lower, than those on graphite, against marks of 25% and 7%. It met our marks on 6 bond lengths in graphene's holes (1.2% off on average; 4 are EXAFS fits of N-doped carbon powders) and on adatoms' sites and magnetism (5 of 6 right, but not Co's site). The search can miss a lower path or minimum. A second one, with other random starts and twice the effort, moved 5 of 58 random cases' barriers by over 0.1 eV: one down by 0.4 eV (53%), and four up by 8 to 14%. Another learned potential led DFT to a barrier over 0.1 eV lower in 2 of 27 (by 4 to 5%), and to such a deeper minimum in 1 of 28 (by 7% of its binding). Cells about twice as large moved 10 barriers by 0.05 eV on average (1.5% of their mean, but 45% of the smallest), and their binding energies by up to 7%, though the cases that depend most on the k-mesh weren't among them. In 4 cases VASP, on the same structures, differed by up to 0.02 eV in the barrier (at most 8%) and up to 0.13 eV in the binding energy (29% of that one)."], "members": [{"member": "Li", "r²SCAN+rVV10": 1.15, "HSE06+rVV10": 1.18, "rev-vdW-DF2": 0.9, "RPBE": 0.95}, {"member": "Na", "r²SCAN+rVV10": 3.37, "HSE06+rVV10": 3.41, "rev-vdW-DF2": 3.13, "RPBE": 3.39}, {"member": "Al", "note": "A trap lies on the path, out of which the atom has to climb about 1.7 eV in r²SCAN+rVV10, more than the barrier from above. The highest hop stays outside the sheet, on one face, so the crossing itself is easier than the barrier. In r²SCAN+rVV10 the opening holds the atom 2.6 eV more tightly than the perfect sheet does, so getting away costs more than passing.", "r²SCAN+rVV10": 0.29, "HSE06+rVV10": 0.29, "rev-vdW-DF2": 0.26, "RPBE": 0.3}, {"member": "K", "note": "In r²SCAN+rVV10 the cell's moment is 3 μB at the upper landing and 1 at the top, so the barrier assumes that the spin changes freely on the way.", "r²SCAN+rVV10": 6.87, "HSE06+rVV10": 6.83, "rev-vdW-DF2": 6.53, "RPBE": 7.19}, {"member": "Ca", "r²SCAN+rVV10": 2.91, "HSE06+rVV10": 2.7, "rev-vdW-DF2": 2.76, "RPBE": 3.08}, {"member": "Ti", "note": "From above the atom relaxes as far as it does from below, so no barrier was found on the way in. What holds it back is the depth of its minimum. Another drop stopped further out, at a height of 1.7 Å and 1.7 eV higher in r²SCAN+rVV10, and the hop in from there wasn't climbed. In r²SCAN+rVV10 the opening holds the atom 4.6 eV more tightly than the perfect sheet does, so getting away costs more than passing.", "r²SCAN+rVV10": 0.0}, {"member": "V", "note": "A trap lies on the path, out of which the atom has to climb about 2.1 eV in r²SCAN+rVV10, more than the barrier from above. A negative barrier means that those single points put the top's structure under the landing's, so that they show no barrier at that structure. In r²SCAN+rVV10 the opening holds the atom 4.4 eV more tightly than the perfect sheet does, so getting away costs more than passing.", "r²SCAN+rVV10": 0.08, "HSE06+rVV10": 0.07, "rev-vdW-DF2": -0.05, "RPBE": 0.01}, {"member": "Cr", "note": "A trap lies on the path, out of which the atom has to climb about 1.4 eV in r²SCAN+rVV10, more than the barrier from above. In r²SCAN+rVV10 the cell's moment is 2 μB at the upper landing and 0 at the top, so the barrier assumes that the spin changes freely on the way. In r²SCAN+rVV10 the opening holds the atom 3.3 eV more tightly than the perfect sheet does, so getting away costs more than passing.", "r²SCAN+rVV10": 0.21, "HSE06+rVV10": 0.22, "rev-vdW-DF2": 0.15, "RPBE": 0.21}, {"member": "Fe", "note": "A trap lies on the path, out of which the atom has to climb about 1.0 eV in r²SCAN+rVV10, more than the barrier from above. A negative barrier means that those single points put the top's structure under the landing's, so that they show no barrier at that structure. In r²SCAN+rVV10 the opening holds the atom 3.5 eV more tightly than the perfect sheet does, so getting away costs more than passing.", "r²SCAN+rVV10": 0.0, "HSE06+rVV10": -0.04, "rev-vdW-DF2": -0.01, "RPBE": 0.01}, {"member": "Ni", "note": "A trap lies on the path, out of which the atom has to climb about 1.0 eV in r²SCAN+rVV10, more than the barrier from above. In r²SCAN+rVV10 the opening holds the atom 2.5 eV more tightly than the perfect sheet does, so getting away costs more than passing.", "r²SCAN+rVV10": 0.48, "HSE06+rVV10": 0.36, "rev-vdW-DF2": 0.42, "RPBE": 0.48}, {"member": "Cu", "note": "In r²SCAN+rVV10 the opening holds the atom 1.8 eV more tightly than the perfect sheet does, so getting away costs more than passing.", "r²SCAN+rVV10": 0.31, "HSE06+rVV10": 0.31, "rev-vdW-DF2": 0.27, "RPBE": 0.32}, {"member": "Zn", "note": "A trap lies on the path, out of which the atom has to climb about 1.0 eV in r²SCAN+rVV10, more than the barrier from above. The program couldn't confirm that the top is a first-order saddle.", "r²SCAN+rVV10": 0.16, "HSE06+rVV10": 0.12, "rev-vdW-DF2": 0.5, "RPBE": 0.65}, {"member": "Ga", "note": "In r²SCAN+rVV10 the cell's moment is 3 μB at the upper landing and 1 at the top, so the barrier assumes that the spin changes freely on the way.", "r²SCAN+rVV10": 1.21, "HSE06+rVV10": 1.33, "rev-vdW-DF2": 1.36, "RPBE": 1.48}, {"member": "Sr", "r²SCAN+rVV10": 4.75, "HSE06+rVV10": 4.44, "rev-vdW-DF2": 4.51, "RPBE": 4.91}, {"member": "Y", "note": "In r²SCAN+rVV10 the cell's moment is 1 μB at the upper landing and 3 at the top, so the barrier assumes that the spin changes freely on the way. In r²SCAN+rVV10 the opening holds the atom 3.4 eV more tightly than the perfect sheet does, so getting away costs more than passing.", "r²SCAN+rVV10": 1.21, "HSE06+rVV10": 1.11, "rev-vdW-DF2": 1.12, "RPBE": 1.19}, {"member": "Zr", "note": "A trap lies on the path, out of which the atom has to climb about 1.7 eV in r²SCAN+rVV10, more than the barrier from above. A negative barrier means that those single points put the top's structure under the landing's, so that they show no barrier at that structure. In r²SCAN+rVV10 the opening holds the atom 5.0 eV more tightly than the perfect sheet does, so getting away costs more than passing.", "r²SCAN+rVV10": 0.06, "HSE06+rVV10": 0.08, "rev-vdW-DF2": -0.01, "RPBE": -0.01}, {"member": "Nb", "note": "From above the atom relaxes as far as it does from below, so no barrier was found on the way in. What holds it back is the depth of its minimum. In r²SCAN+rVV10 the opening holds the atom 5.9 eV more tightly than the perfect sheet does, so getting away costs more than passing.", "r²SCAN+rVV10": 0.0}, {"member": "Mo", "note": "From above the atom relaxes as far as it does from below, so no barrier was found on the way in. What holds it back is the depth of its minimum. In r²SCAN+rVV10 the opening holds the atom 6.0 eV more tightly than the perfect sheet does, so getting away costs more than passing.", "r²SCAN+rVV10": 0.0}, {"member": "Ru", "note": "A trap lies on the path, out of which the atom has to climb about 1.5 eV in r²SCAN+rVV10, more than the barrier from above. In r²SCAN+rVV10 the cell's moment is 2 μB at the upper landing and 4 at the top, so the barrier assumes that the spin changes freely on the way. In r²SCAN+rVV10 the opening holds the atom 4.0 eV more tightly than the perfect sheet does, so getting away costs more than passing.", "r²SCAN+rVV10": 0.3, "HSE06+rVV10": 0.24, "rev-vdW-DF2": 0.3, "RPBE": 0.33}, {"member": "Rh", "note": "A trap lies on the path, out of which the atom has to climb about 1.8 eV in r²SCAN+rVV10, more than the barrier from above. In r²SCAN+rVV10 the cell's moment is 1 μB at the upper landing and 3 at the top, so the barrier assumes that the spin changes freely on the way. In r²SCAN+rVV10 the opening holds the atom 3.5 eV more tightly than the perfect sheet does, so getting away costs more than passing.", "r²SCAN+rVV10": 0.76, "HSE06+rVV10": 0.68, "rev-vdW-DF2": 0.64, "RPBE": 0.78}, {"member": "Pd", "note": "A trap lies on the path, out of which the atom has to climb about 1.2 eV in r²SCAN+rVV10, more than the barrier from above. In r²SCAN+rVV10 the cell's moment is 0 μB at the upper landing and 2 at the top, so the barrier assumes that the spin changes freely on the way. In r²SCAN+rVV10 the opening holds the atom 1.6 eV more tightly than the perfect sheet does, so getting away costs more than passing.", "r²SCAN+rVV10": 0.72, "HSE06+rVV10": 0.66, "rev-vdW-DF2": 0.64, "RPBE": 0.74}, {"member": "Ag", "note": "In r²SCAN+rVV10 the cell's moment is 3 μB at the upper landing and 1 at the top, so the barrier assumes that the spin changes freely on the way. The highest band stopped early, with forces of up to 0.01 eV/Å, though its top had settled.", "r²SCAN+rVV10": 1.09, "HSE06+rVV10": 1.24, "rev-vdW-DF2": 0.86, "RPBE": 1.44}, {"member": "In", "r²SCAN+rVV10": 2.06, "HSE06+rVV10": 1.99, "rev-vdW-DF2": 2.23, "RPBE": 2.43}, {"member": "Sn", "note": "In r²SCAN+rVV10 the cell's moment is 2 μB at the upper landing and 0 at the top, so the barrier assumes that the spin changes freely on the way. The top is a crossing of two electronic states, and not a smooth saddle. Other functionals would put that crossing elsewhere, so their single points there are probably too low.", "r²SCAN+rVV10": 1.81, "HSE06+rVV10": 1.62, "rev-vdW-DF2": 1.85, "RPBE": 1.97}, {"member": "Sb", "r²SCAN+rVV10": 1.43, "rev-vdW-DF2": 1.11, "RPBE": 1.49}, {"member": "Cs", "r²SCAN+rVV10": 10.14, "HSE06+rVV10": 9.78, "rev-vdW-DF2": 9.44, "RPBE": 10.26}, {"member": "Hf", "note": "From above the atom relaxes as far as it does from below, so no barrier was found on the way in. What holds it back is the depth of its minimum. Another drop stopped further out, at a height of 2.9 Å and 4.3 eV higher in r²SCAN+rVV10, and the hop in from there wasn't climbed. In r²SCAN+rVV10 the opening holds the atom 5.7 eV more tightly than the perfect sheet does, so getting away costs more than passing.", "r²SCAN+rVV10": 0.0}, {"member": "Ta", "note": "From above the atom relaxes as far as it does from below, so no barrier was found on the way in. What holds it back is the depth of its minimum. Another drop stopped further out, at a height of 2.8 Å and 5.6 eV higher in r²SCAN+rVV10, and the hop in from there wasn't climbed. In r²SCAN+rVV10 the opening holds the atom 6.8 eV more tightly than the perfect sheet does, so getting away costs more than passing.", "r²SCAN+rVV10": 0.0}, {"member": "W", "note": "From above the atom relaxes as far as it does from below, so no barrier was found on the way in. What holds it back is the depth of its minimum. In r²SCAN+rVV10 the opening holds the atom 7.2 eV more tightly than the perfect sheet does, so getting away costs more than passing.", "r²SCAN+rVV10": 0.0}, {"member": "Re", "note": "From above the atom relaxes as far as it does from below, so no barrier was found on the way in. What holds it back is the depth of its minimum. In r²SCAN+rVV10 the opening holds the atom 6.3 eV more tightly than the perfect sheet does, so getting away costs more than passing.", "r²SCAN+rVV10": 0.0}, {"member": "Ir", "note": "A trap lies on the path, out of which the atom has to climb about 2.0 eV in r²SCAN+rVV10, more than the barrier from above. In r²SCAN+rVV10 the cell's moment is 1 μB at the upper landing and 3 at the top, so the barrier assumes that the spin changes freely on the way. In r²SCAN+rVV10 the opening holds the atom 4.6 eV more tightly than the perfect sheet does, so getting away costs more than passing. The highest band stopped early, with forces of up to 0.04 eV/Å, though its top had settled.", "r²SCAN+rVV10": 0.81, "HSE06+rVV10": 0.73, "rev-vdW-DF2": 0.68, "RPBE": 0.78}, {"member": "Pt", "note": "A trap lies on the path, out of which the atom has to climb about 1.8 eV in r²SCAN+rVV10, more than the barrier from above. In r²SCAN+rVV10 the opening holds the atom 3.0 eV more tightly than the perfect sheet does, so getting away costs more than passing.", "r²SCAN+rVV10": 1.08, "HSE06+rVV10": 1.07, "rev-vdW-DF2": 0.96, "RPBE": 1.06}, {"member": "Au", "note": "A trap lies on the path, out of which the atom has to climb about 1.1 eV in r²SCAN+rVV10, more than the barrier from above.", "r²SCAN+rVV10": 0.59, "HSE06+rVV10": 0.62, "rev-vdW-DF2": 0.63, "RPBE": 0.94}, {"member": "Pb", "r²SCAN+rVV10": 2.98, "HSE06+rVV10": 2.59, "rev-vdW-DF2": 2.89, "RPBE": 3.38}, {"member": "Bi", "note": "In r²SCAN+rVV10 the cell's moment is 1 μB at the upper landing and 3 at the top, so the barrier assumes that the spin changes freely on the way.", "r²SCAN+rVV10": 2.64, "HSE06+rVV10": 2.06, "rev-vdW-DF2": 2.31, "RPBE": 2.93}]}, {"quantity": "the atom's binding energy in the deepest minimum that was found at the opening with the sheet's atoms in their places, from the free atom (positive where it binds), in eV", "methods_and_checks": ["Plane-wave PAW DFT in our DFT code, on a neutral, free-standing sheet. r²SCAN+rVV10 (in TaS₂ and NbS₂, rev-vdW-DF2) relaxed the minima and paths, which the learned potential PET-MAD-S 1.6 proposed, and the other functionals are single points at its structures. The barriers are unchecked, as we found no measured one for a metal's passage through a known opening. Against related measurements, mostly on supported sheets or bulk crystals, r²SCAN+rVV10 missed two of our marks. Taking a top under the free atom's energy plus 0.3 eV as passable, it gave 4 of 5 reported outcomes (3 of them inferred with DFT's help), but not the only one that was blocked, Au at bilayer silica. For K on graphene it gave a binding 46% (0.46 eV) stronger, and a height just over 7% lower, than those on graphite, against marks of 25% and 7%. It met our marks on 6 bond lengths in graphene's holes (1.2% off on average; 4 are EXAFS fits of N-doped carbon powders) and on adatoms' sites and magnetism (5 of 6 right, but not Co's site). The search can miss a lower path or minimum. A second one, with other random starts and twice the effort, moved 5 of 58 random cases' barriers by over 0.1 eV: one down by 0.4 eV (53%), and four up by 8 to 14%. Another learned potential led DFT to a barrier over 0.1 eV lower in 2 of 27 (by 4 to 5%), and to such a deeper minimum in 1 of 28 (by 7% of its binding). Cells about twice as large moved 10 barriers by 0.05 eV on average (1.5% of their mean, but 45% of the smallest), and their binding energies by up to 7%, though the cases that depend most on the k-mesh weren't among them. In 4 cases VASP, on the same structures, differed by up to 0.02 eV in the barrier (at most 8%) and up to 0.13 eV in the binding energy (29% of that one)."], "members": [{"member": "Li", "r²SCAN+rVV10": 3.04, "HSE06+rVV10": 3.19, "rev-vdW-DF2": 2.78, "RPBE": 2.48}, {"member": "Na", "r²SCAN+rVV10": 2.64, "HSE06+rVV10": 2.72, "rev-vdW-DF2": 2.25, "RPBE": 1.94}, {"member": "Al", "r²SCAN+rVV10": 4.17, "HSE06+rVV10": 4.44, "rev-vdW-DF2": 3.8, "RPBE": 3.22}, {"member": "K", "r²SCAN+rVV10": 3.13, "HSE06+rVV10": 3.22, "rev-vdW-DF2": 2.72, "RPBE": 2.32}, {"member": "Ca", "r²SCAN+rVV10": 4.4, "HSE06+rVV10": 4.2, "rev-vdW-DF2": 3.84, "RPBE": 3.15}, {"member": "Ti", "r²SCAN+rVV10": 7.0, "HSE06+rVV10": 7.1, "rev-vdW-DF2": 7.43, "RPBE": 6.41}, {"member": "V", "r²SCAN+rVV10": 6.82, "HSE06+rVV10": 6.56, "rev-vdW-DF2": 7.31, "RPBE": 6.21}, {"member": "Cr", "r²SCAN+rVV10": 4.65, "HSE06+rVV10": 4.45, "rev-vdW-DF2": 5.02, "RPBE": 4.03}, {"member": "Fe", "r²SCAN+rVV10": 5.56, "HSE06+rVV10": 4.8, "rev-vdW-DF2": 5.8, "RPBE": 4.73}, {"member": "Ni", "r²SCAN+rVV10": 5.74, "HSE06+rVV10": 5.08, "rev-vdW-DF2": 5.71, "RPBE": 4.64}, {"member": "Cu", "r²SCAN+rVV10": 3.62, "HSE06+rVV10": 3.09, "rev-vdW-DF2": 3.16, "RPBE": 2.34}, {"member": "Zn", "note": "The program couldn't confirm that the top is a first-order saddle.", "r²SCAN+rVV10": 1.05, "HSE06+rVV10": 1.06, "rev-vdW-DF2": 0.46, "RPBE": -0.22}, {"member": "Ga", "r²SCAN+rVV10": 2.56, "HSE06+rVV10": 2.78, "rev-vdW-DF2": 2.38, "RPBE": 1.84}, {"member": "Sr", "r²SCAN+rVV10": 4.4, "HSE06+rVV10": 4.3, "rev-vdW-DF2": 3.77, "RPBE": 3.07}, {"member": "Y", "r²SCAN+rVV10": 6.04, "HSE06+rVV10": 6.34, "rev-vdW-DF2": 5.69, "RPBE": 4.85}, {"member": "Zr", "r²SCAN+rVV10": 7.99, "HSE06+rVV10": 8.84, "rev-vdW-DF2": 8.21, "RPBE": 6.98}, {"member": "Nb", "r²SCAN+rVV10": 8.58, "HSE06+rVV10": 9.29, "rev-vdW-DF2": 8.99, "RPBE": 7.61}, {"member": "Mo", "r²SCAN+rVV10": 7.17, "HSE06+rVV10": 7.77, "rev-vdW-DF2": 7.87, "RPBE": 6.39}, {"member": "Ru", "r²SCAN+rVV10": 6.82, "HSE06+rVV10": 6.89, "rev-vdW-DF2": 7.2, "RPBE": 5.72}, {"member": "Rh", "r²SCAN+rVV10": 6.46, "HSE06+rVV10": 6.46, "rev-vdW-DF2": 6.74, "RPBE": 5.27}, {"member": "Pd", "r²SCAN+rVV10": 4.26, "HSE06+rVV10": 4.05, "rev-vdW-DF2": 3.89, "RPBE": 2.54}, {"member": "Ag", "note": "The highest band stopped early, with forces of up to 0.01 eV/Å, though its top had settled.", "r²SCAN+rVV10": 1.63, "HSE06+rVV10": 1.7, "rev-vdW-DF2": 1.14, "RPBE": 0.49}, {"member": "In", "r²SCAN+rVV10": 2.54, "HSE06+rVV10": 2.76, "rev-vdW-DF2": 2.34, "RPBE": 1.76}, {"member": "Sn", "note": "The top is a crossing of two electronic states, and not a smooth saddle. Other functionals would put that crossing elsewhere, so their single points there are probably too low.", "r²SCAN+rVV10": 2.57, "HSE06+rVV10": 2.82, "rev-vdW-DF2": 2.53, "RPBE": 1.74}, {"member": "Sb", "r²SCAN+rVV10": 0.85, "HSE06+rVV10": 1.08, "rev-vdW-DF2": 0.84, "RPBE": 0.16}, {"member": "Cs", "r²SCAN+rVV10": 3.4, "HSE06+rVV10": 3.51, "rev-vdW-DF2": 2.97, "RPBE": 2.49}, {"member": "Hf", "r²SCAN+rVV10": 8.54, "HSE06+rVV10": 9.0, "rev-vdW-DF2": 8.22, "RPBE": 7.09}, {"member": "Ta", "r²SCAN+rVV10": 9.96, "HSE06+rVV10": 10.6, "rev-vdW-DF2": 9.74, "RPBE": 8.52}, {"member": "W", "r²SCAN+rVV10": 9.15, "HSE06+rVV10": 9.88, "rev-vdW-DF2": 9.51, "RPBE": 8.04}, {"member": "Re", "r²SCAN+rVV10": 8.04, "HSE06+rVV10": 8.5, "rev-vdW-DF2": 8.1, "RPBE": 6.73}, {"member": "Ir", "note": "The highest band stopped early, with forces of up to 0.04 eV/Å, though its top had settled.", "r²SCAN+rVV10": 7.83, "HSE06+rVV10": 8.19, "rev-vdW-DF2": 7.92, "RPBE": 6.42}, {"member": "Pt", "r²SCAN+rVV10": 6.17, "HSE06+rVV10": 6.39, "rev-vdW-DF2": 5.92, "RPBE": 4.49}, {"member": "Au", "r²SCAN+rVV10": 1.91, "HSE06+rVV10": 1.88, "rev-vdW-DF2": 1.6, "RPBE": 0.37}, {"member": "Pb", "r²SCAN+rVV10": 2.42, "HSE06+rVV10": 2.7, "rev-vdW-DF2": 2.42, "RPBE": 1.62}, {"member": "Bi", "r²SCAN+rVV10": 0.82, "HSE06+rVV10": 1.1, "rev-vdW-DF2": 0.83, "RPBE": 0.16}], "agreement": {"margin": 0.1, "all methods": {"on_each_member's_sign": {"agree": 34}, "on_each_pair's_order": {"agree": 553, "disagree": 16, "too_close_to_tell": 26}}, "HSE06+rVV10 against r²SCAN+rVV10": {"on_each_member's_sign": {"agree": 35, "disagree": 0}, "on_each_pair's_order": {"agree": 568, "disagree": 4, "too_close_to_tell": 23}, "mean_difference": 0.137, "mean_absolute_difference_as_percent_of_the_mean_size": 6.2, "mean_absolute_difference_in_changes_between_members_as_percent_of_their_mean_size": 13.5}, "rev-vdW-DF2 against r²SCAN+rVV10": {"on_each_member's_sign": {"agree": 35, "disagree": 0}, "on_each_pair's_order": {"agree": 568, "disagree": 5, "too_close_to_tell": 22}, "mean_difference": -0.0809, "mean_absolute_difference_as_percent_of_the_mean_size": 6.3, "mean_absolute_difference_in_changes_between_members_as_percent_of_their_mean_size": 13.6}, "RPBE against r²SCAN+rVV10": {"on_each_member's_sign": {"agree": 34}, "on_each_pair's_order": {"agree": 564, "disagree": 9, "too_close_to_tell": 22}, "mean_difference": -1.04, "mean_absolute_difference_as_percent_of_the_mean_size": 21.1, "mean_absolute_difference_in_changes_between_members_as_percent_of_their_mean_size": 12.5}}}]}